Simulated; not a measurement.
{"material": "amorphous B₅₂H₂₃N₁₅Si₁₀ at 2.345 g/cm³", "family": "covalent amorphous films", "design": {"base": "B", "second": "Si", "second_percent": 10, "third": "H", "third_percent": 23, "fourth": "N", "fourth_percent": 15, "packing": 96}, "nominal_atomic_percent": {"B": 52.0, "H": 23.0, "N": 15.0, "Si": 10.0}, "method": "One cell of this glass, which learned potentials quenched from the melt and DFT then relaxed. One cell's values scatter about the glass's. Springs hindered gas molecules from forming while it was hot, and where there is Si they also hinder any O from bonding to C or H. The density is an input. So fast a quench leaves far more dangling bonds than a real film has, and the composition may really crystallise or unmix. VASP then calculated the cells in r²SCAN+rVV10 at one k-point, without spin. A cell counts as relaxed if no force is over 0.15 eV/Å. A learned potential proposes how the ions follow a strain or a field, and directions in which it slides are pinned. That can leave one cell's modulus a fifth too high. The moduli are Voigt's averages, an upper bound. Neighbours are counted within 0.4 Å of the sum of their covalent radii but not across four-membered rings, and their means are over the atoms other than hydrogen. The mean bond length averages each kind of bond's median, and leaves out bonds to hydrogen. The formation energy is from the elements' crystals and molecules, whose runs had their own cutoff and k-meshes, with no correction. The electrons' responses are plain r²SCAN's. The spectrum is of independent electrons on a finer mesh, with the empty bands raised by HSE06's shift. The index is at 633 nm, from ε∞ in a finite field, with that spectrum's dispersion. A defect's absorption can pull a cell's index below √ε∞.", "check_against_measurements": {"summary": "Against measurements on deposited films, at their measured densities, this method's mean error, and its root-mean-square error in a change, were: Young's modulus 15% high and 31% (9 cases, and 4 with no value); index 31% high and 76% (10 cases, and 7 with no value); dielectric constant κ 4% low and 23% (13 cases, and 1 with no value). Over amorphous materials of all sorts, they were 1% high and 2% for 50 bond lengths, and 1% high and 13% for 53 coordination numbers. The index did no better than predicting no change. No formation energy or thermal conductivity was compared.", "properties": {"Young's modulus": {"bar": "missed, with an error in a change of 31%, against a bar of 22% and 143% for predicting no change", "least_change_taken_as_resolved": "37%"}, "dielectric constant κ": {"bar": "missed, with an error in a change of 23%, against a bar of 15% and 40% for predicting no change", "least_change_taken_as_resolved": "27%"}, "mean bond length": {"bar": "missed, with an error in a change of 2.7% among films, against a bar of 2% and 22% for predicting no change", "least_change_taken_as_resolved": "4%"}, "mean coordination number": {"bar": "missed, with an error in a change of 13% (15% among films), against a bar of 10% and 69% for predicting no change", "least_change_taken_as_resolved": "17%"}}, "failed": {"refractive index": "an error in a change of 76%, against a bar of 3.5% and 18% for predicting no change"}}, "atoms_in_the_cell": {"B": 64, "H": 28, "N": 18, "Si": 12}, "density_g_per_cm3": 2.345, "youngs_modulus_gpa": 222.423, "mean_coordination": 4.979, "mean_bond_length_angstrom": 1.746, "formation_energy_ev_per_atom": -0.162, "pressure_gpa": 6.644, "bulk_modulus_gpa": 157.132, "shear_modulus_gpa": 87.978, "failures": [], "structure_from_the_learned_potential": {"cubic_cell_side_angstrom": 9.751, "positions_angstrom": {"B": [[0.663, 2.665, 9.409], [5.401, 4.878, 7.418], [8.263, 2.965, 8.039], [2.627, 5.207, 6.476], [1.309, 8.142, 8.114], [1.365, 4.413, 7.391], [2.873, 8.332, 7.316], [4.943, 0.002, 1.825], [6.981, 5.201, 6.735], [1.256, 8.657, 5.195], [5.336, 5.74, 1.555], [3.934, 5.654, 7.583], [0.041, 9.117, 2.891], [6.676, 5.766, 0.421], [3.165, 0.211, 4.816], [7.097, 2.446, 9.297], [7.33, 3.282, 1.029], [6.103, 3.777, 6.279], [3.995, 9.648, 0.356], [2.549, 1.936, 8.553], [1.92, 5.308, 4.664], [8.08, 4.897, 1.111], [6.755, 5.38, 8.398], [0.943, 5.809, 6.439], [6.913, 5.734, 2.169], [9.143, 1.45, 1.749], [0.173, 7.065, 7.284], [6.704, 7.369, 4.008], [7.818, 3.699, 6.531], [5.086, 3.105, 7.469], [4.03, 3.248, 8.858], [7.495, 4.205, 9.385], [0.552, 5.633, 0.175], [5.154, 0.451, 8.824], [2.908, 4.554, 8.629], [0.032, 5.431, 8.074], [3.021, 4.106, 5.219], [7.632, 1.575, 1.024], [5.917, 3.25, 1.929], [2.203, 5.279, 0.367], [2.931, 8.01, 8.988], [8.281, 4.702, 7.904], [3.83, 1.301, 1.492], [1.598, 7.583, 6.438], [3.334, 6.84, 6.486], [0.974, 2.782, 6.904], [7.002, 0.504, 9.531], [3.899, 1.525, 9.487], [4.652, 2.78, 0.82], [6.624, 0.313, 1.584], [7.969, 8.912, 5.567], [4.579, 4.244, 1.742], [5.513, 1.605, 2.143], [6.742, 2.391, 7.283], [0.187, 7.022, 8.959], [5.795, 4.661, 2.913], [7.409, 4.097, 2.57], [1.761, 3.392, 4.384], [4.1, 7.333, 7.948], [1.75, 6.997, 0.03], [5.432, 2.21, 8.928], [1.241, 4.267, 9.057], [5.675, 9.219, 0.387], [3.376, 6.257, 9.184]], "H": [[9.162, 6.295, 2.81], [6.199, 6.482, 4.596], [3.181, 9.396, 6.94], [6.907, 1.615, 4.854], [6.09, 7.286, 8.801], [4.256, 6.209, 0.23], [0.765, 9.421, 8.113], [4.775, 6.753, 1.911], [9.417, 8.545, 1.94], [6.806, 1.283, 6.873], [7.249, 9.388, 2.343], [5.171, 7.803, 7.849], [8.007, 7.999, 1.081], [1.286, 9.64, 1.02], [2.853, 1.461, 2.142], [5.391, 1.96, 3.33], [7.237, 6.146, 6.088], [4.118, 6.855, 5.592], [5.429, 4.887, 3.993], [1.629, 1.707, 9.369], [3.97, 4.347, 4.562], [5.777, 3.529, 5.173], [3.773, 7.961, 5.018], [7.189, 6.809, 2.783], [5.798, 8.071, 0.407], [5.094, 0.053, 7.724], [8.898, 7.449, 6.82], [6.951, 8.991, 6.2]], "N": [[4.119, 1.19, 5.211], [2.236, 2.02, 7.195], [3.612, 8.61, 4.209], [2.447, 6.009, 3.453], [8.039, 9.491, 8.712], [0.341, 5.482, 5.052], [0.272, 2.337, 1.053], [1.637, 3.555, 2.98], [9.586, 0.75, 3.105], [1.769, 0.267, 5.049], [9.596, 2.186, 7.993], [9.04, 0.155, 5.914], [8.617, 3.645, 3.346], [9.523, 5.132, 1.285], [8.029, 7.885, 4.558], [6.921, 6.751, 9.046], [0.61, 2.718, 5.25], [0.78, 8.164, 3.878]], "Si": [[8.264, 7.876, 9.408], [0.164, 3.701, 2.146], [5.679, 0.886, 4.532], [2.453, 7.667, 3.178], [0.303, 1.072, 4.76], [3.618, 2.521, 6.253], [9.183, 0.476, 7.667], [9.025, 3.892, 4.995], [2.765, 4.733, 2.202], [2.31, 8.59, 1.101], [9.35, 6.86, 4.108], [5.309, 8.703, 3.424]]}}, "structure_relaxed_by_dft": {"cubic_cell_side_angstrom": 9.751, "positions_angstrom": {"B": [[0.74, 2.623, 9.468], [5.391, 4.822, 7.436], [8.291, 2.97, 8.079], [2.685, 5.047, 6.633], [1.214, 8.152, 8.05], [1.321, 4.383, 7.395], [2.791, 8.323, 7.271], [5.011, 0.096, 1.937], [6.988, 5.181, 6.763], [1.268, 8.59, 5.122], [5.368, 5.818, 1.601], [3.959, 5.681, 7.554], [0.005, 9.113, 2.868], [6.67, 5.798, 0.455], [3.148, 0.164, 4.798], [7.126, 2.44, 9.283], [7.279, 3.247, 1.027], [6.148, 3.751, 6.233], [4.034, 0.026, 0.509], [2.566, 1.861, 8.619], [1.758, 5.066, 4.18], [8.063, 4.946, 1.142], [6.737, 5.371, 8.418], [0.98, 5.792, 6.417], [6.932, 5.768, 2.227], [9.202, 1.434, 1.719], [0.11, 7.027, 7.251], [6.738, 7.324, 3.962], [7.855, 3.713, 6.559], [5.118, 3.031, 7.349], [4.395, 3.741, 8.734], [7.48, 4.25, 9.433], [0.56, 5.643, 0.17], [5.131, 0.472, 8.892], [2.9, 4.589, 8.486], [0.028, 5.437, 8.061], [3.001, 4.13, 5.247], [7.734, 1.563, 0.954], [5.845, 3.209, 2.007], [2.217, 5.279, 0.293], [2.794, 7.958, 8.913], [8.287, 4.711, 7.927], [3.922, 1.444, 1.566], [1.512, 7.541, 6.394], [3.187, 6.759, 6.437], [0.971, 2.733, 6.971], [6.956, 0.493, 9.551], [3.915, 1.597, 9.572], [4.796, 3.027, 0.537], [6.691, 0.356, 1.637], [7.991, 8.849, 5.575], [4.632, 4.307, 1.651], [5.629, 1.607, 2.376], [6.775, 2.392, 7.361], [0.144, 7.012, 8.944], [5.773, 4.703, 2.909], [7.385, 4.087, 2.569], [1.826, 3.278, 4.506], [4.044, 7.335, 7.896], [1.727, 6.989, 0.028], [5.439, 2.221, 8.871], [1.287, 4.233, 9.071], [5.666, 9.246, 0.476], [3.35, 6.314, 9.155]], "H": [[9.12, 6.249, 2.793], [6.234, 6.434, 4.55], [3.117, 9.383, 6.892], [6.898, 1.376, 5.195], [6.025, 7.284, 8.84], [4.171, 6.381, 0.256], [0.738, 9.362, 8.121], [4.782, 6.833, 1.947], [9.366, 8.563, 1.911], [6.891, 1.251, 7.021], [7.326, 9.394, 2.366], [5.096, 7.859, 7.828], [7.978, 8.016, 1.097], [1.22, 9.642, 0.921], [2.952, 1.684, 2.221], [5.758, 2.031, 3.559], [7.171, 6.154, 6.123], [3.851, 6.71, 5.451], [5.362, 4.912, 3.98], [1.57, 1.574, 9.361], [3.947, 4.379, 4.576], [5.875, 3.532, 5.103], [3.713, 7.898, 4.978], [7.195, 6.918, 2.695], [5.728, 8.087, 0.468], [4.992, 0.029, 7.803], [8.832, 7.421, 6.797], [7.015, 8.825, 6.275]], "N": [[4.094, 1.132, 5.194], [2.255, 1.978, 7.258], [3.606, 8.564, 4.17], [2.466, 6.029, 3.291], [7.994, 9.452, 8.717], [0.401, 5.453, 4.989], [0.388, 2.378, 1.139], [1.591, 3.793, 3.131], [9.586, 0.747, 3.094], [1.755, 0.209, 5.032], [9.613, 2.144, 8.005], [9.001, 0.158, 5.911], [8.601, 3.644, 3.376], [9.53, 5.131, 1.272], [8.062, 7.863, 4.509], [6.873, 6.76, 9.05], [0.632, 2.671, 5.276], [0.801, 8.136, 3.79]], "Si": [[8.216, 7.871, 9.425], [0.139, 3.728, 2.176], [5.687, 0.831, 4.584], [2.454, 7.683, 3.075], [0.296, 1.033, 4.754], [3.598, 2.468, 6.236], [9.046, 0.497, 7.648], [9.045, 3.871, 5.019], [2.843, 4.758, 2.098], [2.369, 8.718, 1.017], [9.371, 6.835, 4.073], [5.342, 8.666, 3.445]]}}, "run_times": ["melt and quenches on learned NEPs in LAMMPS, and an anneal on PET-MAD-S 1.6, 6 runs (118 to 122 atoms): 8,663 to 8,909 s each on 4 vCPUs (AMD EPYC).", "r²SCAN+rVV10 relaxation in VASP, 6 runs (118 to 122 atoms): 322 to 920 s each on 16 vCPUs (AMD EPYC, Intel Xeon).", "r²SCAN response to a field in VASP, 4 runs (118 to 122 atoms): 607 to 1,106 s each on 16 vCPUs (AMD EPYC, Intel Xeon).", "r²SCAN+rVV10 force constants in VASP, 4 runs (118 to 122 atoms): 364 to 807 s each on 16 vCPUs (AMD EPYC, Intel Xeon).", "r²SCAN+rVV10 elastic constants in VASP, 6 runs (118 to 122 atoms): 692 to 1,438 s each on 16 vCPUs (AMD EPYC, Intel Xeon).", "HSE06 levels in VASP, 4 runs (118 to 122 atoms): 55 to 100 s each on 16 vCPUs (AMD EPYC).", "r²SCAN optical spectrum in VASP, 4 runs (118 to 122 atoms): 211 to 409 s each on 16 vCPUs (AMD EPYC, Intel Xeon)."]}